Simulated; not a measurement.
{"material": "amorphous In₀.₆Si₀.₄O₁.₇ on GaN", "family": "amorphous insulators on GaN and silicon carbide", "design": {"channel": "GaN", "host": "In", "guest": "Si", "share": 0.4, "nitrogen": 0}, "what": "band alignment of amorphous In₀.₆Si₀.₄O₁.₇ on GaN(0001)", "method": "The line-up is the mean of 10 stacks in r²SCAN, and the insulator's edges are the median of 6 vibrating cells in dielectric-dependent PBE0. All were quenched with the learned potential PET-MAD. The channel's edges are HSE06's, with spin–orbit coupling. The code is our DFT code, but for the channel's lattice and spin–orbit shift and the permittivity, which are VASP's. The interfaces are abrupt, with no interlayer. A stack has a gap if r²SCAN gives it over 0.3 eV at its one k-point. The others are averaged in, and the barriers are unsound if they are the majority. The optical permittivity is from r²SCAN in VASP.", "check_against_measurements": {"summary": "Barriers for holes were compared with 18 photoemission values from three groups, mostly of simple oxides on GaN. A change of insulator within one group's values was 0.63 eV off, against 1.03 eV for predicting no change, but among the metal oxides alone it was hardly better than predicting no change. Barriers for electrons failed the same check (1.6 eV off, no better than no change), and oxynitrides, the interface's own dipole and the other properties are unchecked.", "properties": {"barrier for holes": {"bar": "missed, with an error in a change of 0.63 eV, where 0.5 was allowed and predicting no change gives 1.03", "least_change_taken_as_resolved": "0.65 eV"}}, "failed": {"barrier for electrons": "an error in a change of 1.63 eV, against a bar of 0.50 and 1.60 for predicting no change"}}, "known_limit": "Against 12 measured cases on GaN and SiC, ten of this method's conduction edges were within about 0.8 eV, as often high as low. MgO's was about 3 eV too low, and that of an oxide of Al and Ti 1.5 eV too high. So a change in the barrier for electrons between insulators was no better than predicting none.", "caveats": ["By our own rule, a cell is partly crystallised if its cations' strongest Bragg peak is over half a perfect crystal's. Glassy ones have 0.15 to 0.4 of it, and some lie between.", "The hybrid's gaps of these glasses can miss those of real films by about 2 eV either way. Silica's is 9.9 eV against a measured 8.9 (Afanas'ev and Stesmans, 2000), and MgO's barriers on GaN are 2.3 eV for holes and 0.1 for electrons, against a measured 1.2 and 2.8 (Supardan and colleagues, 2019)."], "percent_of_stacks_with_a_gap": 100.0, "channel_gap_ev": 3.154, "values": {"electron_barrier_ev": 0.075, "hole_barrier_ev": 1.352, "insulator_gap_ev": 4.581, "density_g_cm3": 4.843, "optical_permittivity": 3.234}, "standard_errors_of_sampling": {"electron_barrier_ev": 0.122, "hole_barrier_ev": 0.139, "insulator_gap_ev": 0.098, "density_g_cm3": 0.009, "optical_permittivity": 0.015}, "partly_crystallised_but_counted_with_the_rest": {"stacks": "0 of 10", "cells_of_the_glass": "0 of 6"}, "definitions": "The barrier for holes is the channel's valence edge less the insulator's, and that for electrons is the insulator's conduction edge less the channel's. By our own rule, the glass's valence edge passes over one filled level for every 20 anions, which in oxides usually puts it 0.2 to 0.7 eV under the highest, and with nitrogen can put it further. Its conduction edge passes over up to as many empty levels that are spread over fewer than ten atoms.", "run_times": ["r²SCAN and HSE06 on the channel's crystal in our DFT code (4 atoms): 11 s on 16 vCPUs (Intel Xeon).", "melt, quench and vibrations of the glass with PET-MAD, 6 runs (116 atoms): 1,939 to 2,180 s each on 4 vCPUs (AMD EPYC).", "r²SCAN relaxation of the glass in our DFT code, 6 runs (116 atoms): 152 to 757 s each on 16 vCPUs (AMD EPYC, Intel Xeon).", "levels of the glass in our DFT code, once with HSE06 and twice with dielectric-dependent PBE0, 6 runs (116 atoms): 244 to 493 s each on 16 vCPUs (AMD EPYC, Intel Xeon).", "melt and quench of the insulator on the channel with PET-MAD, 10 runs (304 atoms): 893 to 2,188 s each on 16 vCPUs (AMD EPYC, Intel Xeon).", "r²SCAN relaxation of the stack in our DFT code, 10 runs (394 atoms): 337 to 1,380 s each on 16 vCPUs (AMD EPYC, Intel Xeon)."]}